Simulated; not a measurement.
{"material": "amorphous SiO₂/largely crystalline HfO₂ with an oxide layer of 75% Tm and 25% Po", "family": "dipole layers between amorphous silica and largely crystalline hafnia", "design": {"dopant": "Po", "codopant": "Tm", "share": 75}, "added_cations_1e14_per_cm2": {"Po": 1.81, "Tm": 5.44}, "method": "Learned potentials made this structure. NEP89 quenched the two films, and PET-MAD relaxed them, and then, with every mass set to 25 u, melted the middle of the stack at 5000 K, held it at 3200 K for 4.5 ps, cooled it to 1400 K in 9 ps and then to 100 K, and relaxed it. r²SCAN in our DFT code at 500 eV (PAW, Γ point, dipole correction) then relaxed it for up to 12 steps, towards 0.12 eV/Å. Atoms tagged 0 stayed where the potentials put them, and those tagged 2 moved as one body. The undoped stacks' and crystalline oxides' values were calculated beforehand in our DFT code, with the same PAW files. A threshold shift is the vacuum step of a blank, which is the same stack with a layer of HfO₂, less this stack's. The learned potential is poor for open 4f shells, so it melted Lu in place of Tm, and only the DFT relaxation tells the two apart. There Tm is trivalent, with its 4f electrons held in the core, so their levels are left out of the gap.", "check_against_measurements": "This method missed its check: for six elements, differences between mean shifts were 0.32 V off, where 0.25 was allowed and predicting no change gives 0.44. That supports a large change's direction, and not its size. The other quantities are unchecked. No measured shift was compared for Po. No measured shift was compared for Tm.", "limits": "There is no silicon channel, gate metal or fixed charge, and the layer was put at the interface by hand. The potentials have no explicit long-range electrostatics. PET-MAD's energies favour large dipoles more than r²SCAN's do, so it probably exaggerates differences between layers. The slab's free faces can set its gap. The melt's height is fixed by an assumed volume for each oxide, which the added thickness mostly repeats.", "note": "This is one small glass. Its step scatters from glass to glass by 0.6 to 1.2 V, depending on the layer, so only the mean of many is a prediction. A state's shares are as our DFT code divides it among the atoms, and another division would give other shares.", "caution": "Some of these results are doubtful; see the notes after them.", "zero_of_the_shifts": "The blank only adds HfO₂ to HfO₂, which should shift nothing, yet its vacuum step lies 0.26 ± 0.05 V from that of the stack with no layer, for an unknown cause. So the zero of these shifts is unsure by about that much, and those from the blank were mostly more negative than the measured ones.", "threshold_shift_of_all_cells_V": {"mean": -0.529, "standard_error": 0.073, "cells": 125, "mean_from_the_stack_with_no_layer": -0.262}, "r2SCAN": {"vacuum_step_hafnia_less_silica_eV": -0.626, "slab_gap_eV": 3.43, "highest_filled_state_shares": {"O": 0.95, "Si": 0.0, "Hf": 0.05, "Tm": 0.0, "Po": 0.0}, "lowest_empty_state_shares": {"O": 0.49, "Si": 0.01, "Hf": 0.06, "Tm": 0.02, "Po": 0.42}, "threshold_shift_V": -0.996, "largest_force_left_eV_per_angstrom": 0.059, "dopants": {"Po": {"effective_coordination_number": 3.05, "oxygen_bond_angstrom": 2.023, "share_of_its_oxygens_on_Si": 0.33, "share_of_its_oxygens_on_Hf": 0.33}, "Tm": {"effective_coordination_number": 5.23, "oxygen_bond_angstrom": 2.192, "share_of_its_oxygens_on_Si": 0.39, "share_of_its_oxygens_on_Hf": 0.7}}, "Si_O_Si_bridges": 40, "oxygens_on_one_Si": 16, "O_O_bonds": 0}, "structure_from_the_learned_potentials": {"cell_angstrom": [10.5, 10.5, 29.0], "elements": "O Si O Si O O O Si Si Si Si O O O O O O O Si O O O O O O O O Si Si O O O Si Si Si Si O O O O O Si O Si Si O O Si O O O Si Si Si O O Si O O O O O O O O O O Si Si O O Si O O O O Hf O Hf O Hf O O O O O O O Hf O O O O Hf O Hf Hf Hf Hf Hf O O O O O O O O Hf Hf O O O O O O O O Hf Hf O O Hf O Hf O O Hf O Hf O Hf O O Hf O Hf O Hf Hf O Hf O O O O O O Tm Tm O O Po O Tm Tm Po O O Tm Tm O O O O", "tags": "111000110111011110001100110111010010110011110001111000000001000001000001122112111111121221121221221122221211112111222112122222222112112122121122111111111111111111111", "positions_angstrom": [[0.35, 2.324, 10.739], [3.154, 1.929, 12.18], [6.497, 2.751, 9.714], [8.991, 2.382, 6.296], [5.299, 9.043, 7.196], [9.316, 6.219, 5.21], [4.441, 2.184, 13.095], [9.618, 1.382, 11.251], [4.609, 7.704, 7.778], [1.267, 3.647, 10.961], [6.841, 4.066, 10.65], [10.227, 10.398, 11.489], [9.418, 9.768, 7.558], [1.09, 8.423, 12.266], [7.035, 5.392, 9.665], [2.995, 6.598, 11.475], [4.191, 5.29, 9.583], [3.86, 3.095, 8.084], [1.38, 1.75, 6.655], [6.755, 5.609, 5.203], [2.415, 3.411, 12.106], [4.531, 7.792, 9.396], [10.026, 8.776, 5.209], [5.055, 3.831, 5.944], [5.84, 4.313, 11.873], [8.535, 1.147, 10.044], [8.08, 2.36, 7.65], [8.489, 7.377, 17.418], [9.351, 5.132, 11.292], [8.725, 6.196, 12.257], [10.437, 7.407, 7.408], [9.11, 1.674, 12.752], [5.292, 5.45, 5.876], [2.692, 6.386, 6.227], [2.595, 0.738, 9.36], [8.342, 5.941, 8.836], [5.494, 7.117, 11.613], [9.625, 5.608, 9.738], [0.071, 2.704, 6.569], [8.96, 0.892, 5.592], [1.874, 4.109, 9.566], [8.228, 2.909, 15.352], [0.349, 4.708, 11.759], [0.695, 9.252, 10.921], [9.948, 10.167, 6.06], [8.339, 5.241, 7.395], [8.464, 3.611, 5.377], [7.433, 1.652, 8.961], [8.387, 3.815, 11.17], [1.836, 9.975, 10.026], [6.078, 10.343, 12.284], [4.161, 2.634, 6.562], [5.199, 0.071, 7.71], [8.218, 5.172, 5.776], [0.951, 0.298, 6.057], [2.693, 2.35, 5.89], [10.4, 7.28, 5.777], [2.547, 5.174, 7.32], [3.906, 0.121, 8.689], [10.311, 8.444, 9.834], [8.208, 7.57, 8.677], [5.4, 6.366, 7.243], [3.919, 6.022, 5.193], [6.625, 0.3, 8.418], [1.715, 1.569, 8.219], [3.216, 1.589, 10.602], [4.995, 1.237, 6.584], [9.597, 8.398, 8.408], [3.162, 4.442, 8.648], [3.12, 7.67, 7.121], [1.366, 6.71, 5.376], [4.304, 6.625, 10.558], [5.315, 6.35, 20.235], [1.808, 9.739, 23.803], [1.809, 6.241, 23.807], [7.856, 3.262, 16.856], [4.558, 4.651, 19.488], [1.806, 2.738, 23.803], [6.83, 2.614, 18.38], [7.071, 3.134, 14.266], [1.402, 2.512, 18.13], [4.871, 3.73, 15.787], [0.178, 4.14, 17.956], [0.38, 2.716, 20.029], [4.62, 8.898, 17.574], [4.213, 4.491, 21.793], [7.056, 7.844, 17.952], [9.462, 4.497, 21.792], [2.958, 7.99, 23.378], [8.735, 1.382, 15.353], [6.134, 4.42, 18.467], [9.466, 7.989, 21.794], [2.407, 8.135, 18.995], [2.955, 0.989, 23.376], [6.733, 0.992, 21.99], [5.236, 3.827, 13.803], [0.372, 9.739, 22.274], [5.623, 6.241, 22.278], [4.329, 7.887, 19.36], [2.411, 6.663, 13.397], [9.459, 0.996, 21.791], [1.488, 4.491, 21.989], [9.499, 9.743, 23.742], [9.497, 2.743, 23.743], [2.9, 8.255, 14.455], [9.5, 6.241, 23.749], [2.532, 1.062, 18.922], [9.144, 6.189, 18.332], [9.788, 10.294, 16.338], [3.402, 4.794, 16.503], [6.737, 4.492, 21.987], [1.724, 3.531, 15.962], [7.931, 8.663, 12.768], [0.047, 9.902, 20.178], [4.209, 0.99, 21.793], [7.06, 6.24, 23.806], [4.25, 9.742, 23.751], [7.813, 0.458, 18.703], [4.305, 0.937, 19.617], [8.204, 0.991, 23.375], [5.228, 9.671, 20.035], [4.25, 6.238, 23.746], [8.209, 7.99, 23.377], [1.492, 7.99, 21.987], [2.955, 4.488, 23.377], [7.056, 2.743, 23.804], [6.74, 7.989, 21.989], [5.619, 2.742, 22.277], [7.058, 9.739, 23.804], [9.46, 1.037, 19.676], [8.341, 2.919, 19.671], [5.62, 9.74, 22.278], [0.38, 6.05, 20.226], [4.062, 6.123, 18.024], [0.37, 2.741, 22.274], [1.917, 6.266, 16.498], [8.207, 4.491, 23.377], [1.484, 0.99, 21.986], [6.492, 9.763, 17.604], [0.372, 6.242, 22.277], [3.106, 3.705, 18.291], [9.662, 4.575, 19.582], [4.215, 7.996, 21.796], [4.246, 2.74, 23.746], [2.128, 0.984, 13.002], [5.443, 1.117, 17.936], [8.794, 6.853, 15.885], [9.523, 8.653, 17.694], [0.334, 7.997, 19.389], [2.75, 8.187, 16.683], [9.742, 9.515, 14.414], [3.657, 5.326, 14.243], [0.77, 2.702, 14.233], [1.127, 9.376, 16.267], [9.324, 7.411, 13.815], [0.018, 5.435, 16.223], [6.678, 8.795, 11.2], [0.822, 1.072, 15.353], [0.61, 6.259, 14.158], [1.397, 9.768, 14.065], [7.851, 0.142, 13.753], [10.372, 1.146, 17.853], [9.593, 3.811, 15.013], [7.5, 9.835, 15.952], [5.274, 2.666, 20.106]]}, "structure_after_r2SCAN": {"cell_angstrom": [10.5, 10.5, 29.0], "elements": "O Si O Si O O O Si Si Si Si O O O O O O O Si O O O O O O O O Si Si O O O Si Si Si Si O O O O O Si O Si Si O O Si O O O Si Si Si O O Si O O O O O O O O O O Si Si O O Si O O O O Hf O Hf O Hf O O O O O O O Hf O O O O Hf O Hf Hf Hf Hf Hf O O O O O O O O Hf Hf O O O O O O O O Hf Hf O O Hf O Hf O O Hf O Hf O Hf O O Hf O Hf O Hf Hf O Hf O O O O O O Tm Tm O O Po O Tm Tm Po O O Tm Tm O O O O", "tags": "111000110111011110001100110111010010110011110001111000000001000001000001122112111111121221121221221122221211112111222112122222222112112122121122111111111111111111111", "positions_angstrom": [[0.301, 2.392, 10.688], [3.136, 1.965, 12.15], [6.484, 2.744, 9.702], [8.991, 2.382, 6.296], [5.299, 9.043, 7.196], [9.316, 6.219, 5.21], [4.421, 2.248, 13.054], [9.606, 1.419, 11.226], [4.609, 7.704, 7.778], [1.228, 3.701, 10.919], [6.793, 4.094, 10.608], [10.326, 10.49, 11.5], [9.418, 9.768, 7.558], [1.036, 8.437, 12.195], [7.013, 5.397, 9.615], [2.905, 6.61, 11.395], [4.188, 5.29, 9.569], [3.86, 3.095, 8.084], [1.38, 1.75, 6.655], [6.755, 5.609, 5.203], [2.396, 3.45, 12.033], [4.491, 7.79, 9.384], [10.026, 8.776, 5.209], [5.055, 3.831, 5.944], [5.72, 4.395, 11.75], [8.526, 1.12, 10.03], [8.08, 2.36, 7.65], [8.198, 7.46, 17.202], [9.299, 5.154, 11.272], [8.606, 6.266, 12.122], [10.437, 7.407, 7.408], [9.054, 1.729, 12.693], [5.292, 5.45, 5.876], [2.692, 6.386, 6.227], [2.595, 0.741, 9.347], [8.342, 5.941, 8.836], [5.432, 7.163, 11.597], [9.629, 5.577, 9.712], [0.071, 2.704, 6.569], [8.96, 0.892, 5.592], [1.843, 4.143, 9.527], [8.114, 3.058, 15.127], [0.304, 4.737, 11.761], [0.687, 9.294, 10.874], [9.948, 10.167, 6.06], [8.339, 5.241, 7.395], [8.464, 3.611, 5.377], [7.429, 1.655, 8.954], [8.325, 3.843, 11.166], [1.85, 9.954, 9.971], [5.778, 10.322, 12.213], [4.161, 2.634, 6.562], [5.199, 0.071, 7.71], [8.218, 5.172, 5.776], [0.951, 0.298, 6.057], [2.693, 2.35, 5.89], [10.4, 7.28, 5.777], [2.547, 5.174, 7.32], [3.906, 0.121, 8.689], [10.272, 8.485, 9.835], [8.208, 7.57, 8.677], [5.4, 6.366, 7.243], [3.919, 6.022, 5.193], [6.625, 0.3, 8.418], [1.715, 1.569, 8.219], [3.202, 1.596, 10.579], [4.995, 1.237, 6.584], [9.597, 8.398, 8.408], [3.162, 4.442, 8.648], [3.12, 7.67, 7.121], [1.366, 6.71, 5.376], [4.257, 6.62, 10.554], [5.206, 6.537, 19.932], [1.682, 9.922, 23.49], [1.683, 6.424, 23.494], [7.807, 3.639, 16.58], [4.456, 4.84, 19.22], [1.68, 2.922, 23.491], [6.71, 2.868, 18.016], [6.957, 3.302, 14.05], [1.314, 2.705, 17.908], [4.782, 3.884, 15.667], [0.039, 4.29, 17.714], [0.232, 2.872, 19.767], [4.404, 9.15, 17.324], [4.087, 4.675, 21.481], [6.797, 8.008, 17.749], [9.336, 4.68, 21.48], [2.833, 8.173, 23.066], [8.412, 1.484, 15.29], [6.054, 4.657, 18.215], [9.34, 8.172, 21.481], [2.299, 8.263, 18.796], [2.829, 1.173, 23.063], [6.608, 1.175, 21.677], [5.1, 3.965, 13.698], [0.247, 9.922, 21.961], [5.498, 6.424, 21.965], [4.235, 8.086, 19.108], [2.174, 6.787, 13.276], [9.333, 1.179, 21.478], [1.362, 4.675, 21.676], [9.373, 9.926, 23.429], [9.371, 2.927, 23.431], [2.704, 8.351, 14.324], [9.375, 6.424, 23.436], [2.453, 1.244, 18.659], [8.839, 6.234, 18.065], [9.575, 10.448, 16.243], [3.242, 4.978, 16.277], [6.612, 4.676, 21.675], [1.655, 3.533, 15.792], [7.921, 8.883, 12.389], [-0.08, 10.083, 19.863], [4.083, 1.174, 21.481], [6.934, 6.424, 23.494], [4.124, 9.925, 23.438], [7.882, 0.531, 18.121], [4.221, 1.13, 19.328], [8.078, 1.175, 23.062], [5.159, 9.871, 19.742], [4.124, 6.422, 23.434], [8.083, 8.173, 23.065], [1.367, 8.174, 21.675], [2.829, 4.672, 23.065], [6.931, 2.926, 23.492], [6.614, 8.173, 21.677], [5.494, 2.925, 21.964], [6.933, 9.923, 23.491], [9.337, 1.21, 19.366], [8.177, 3.023, 19.355], [5.495, 9.923, 21.966], [0.203, 6.215, 19.906], [3.951, 6.342, 17.69], [0.244, 2.925, 21.962], [1.668, 6.351, 16.327], [8.081, 4.675, 23.064], [1.358, 1.174, 21.674], [6.29, 9.929, 17.274], [0.246, 6.425, 21.965], [2.98, 3.93, 18.087], [9.486, 4.726, 19.313], [4.089, 8.18, 21.484], [4.121, 2.924, 23.433], [2.098, 1.064, 12.982], [5.385, 1.313, 17.659], [8.447, 6.927, 15.664], [9.294, 8.685, 17.427], [0.2, 8.168, 19.106], [2.576, 8.278, 16.518], [9.501, 9.624, 14.321], [3.446, 5.419, 14.108], [0.696, 2.8, 14.082], [0.934, 9.505, 16.156], [9.062, 7.559, 13.674], [-0.271, 5.562, 16.035], [6.451, 8.896, 11.057], [0.52, 1.168, 15.112], [0.354, 6.429, 14.026], [1.173, 9.879, 13.96], [7.609, 0.238, 13.614], [10.338, 1.33, 17.603], [9.514, 3.87, 14.739], [7.073, 9.852, 15.536], [5.169, 2.869, 19.796]]}, "notes_on_the_results": {"known_limit": "Where our DFT code holds a lanthanide's 4f shell in the core, it uses pslibrary's PAW files with an added f projector. That projector was set by agreement with VASP, so a repeat in VASP isn't wholly independent. "}, "run_times": ["melt and quench of 2 cells with the learned potential PET-MAD, 64 runs (165 atoms): 2,279 to 7,648 s each on 4 vCPUs (AMD EPYC, Intel Xeon).", "r²SCAN relaxation in our DFT code, 127 runs (165 atoms): 363 to 1,879 s each on 16 vCPUs (AMD EPYC, Intel Xeon).", "HSE06 single point in our DFT code, 4 runs (165 atoms): 775 to 1,304 s each on 16 vCPUs (AMD EPYC, Intel Xeon)."]}